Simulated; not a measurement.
{"formula": "La2PdPt3Al4", "space_group": "P-4m2", "property": "orbital make-up of the electronic states", "method": {"name": "r²SCAN, with Löwdin's projections of the states", "program": "our DFT code", "known_error": "In our tests on 61 crystals, our DFT code and VASP agreed within 0.05 eV on a centre and 1 point on a share nine times in ten, but another choice of orbitals often changes a share by 10 to 60% of itself, and typically moves a centre by 0.1 eV, or by 0.3 for an early metal's d and 0.7 for a metal's p."}, "notes": ["Our DFT code projects the states on free atoms' orbitals, made orthogonal by Löwdin's method, and our own script averages over energy, so counts and shares are approximate.", "A shell's centre is the mean energy of the middle 80% of its filled states, over all its element's atoms, and its marks are the means around their 10% and 90% points. Its count includes its share of the bonds, so a formally empty shell has one too.", "Energies are from the Fermi level, and states are counted down to −12 eV, or −17 for La 5d and Al 3p. A shell may have gaps between its marks, so its centre is a mean and needn't be a level. Weight in a distant band can pull a mark far out, and the centre too.", "Densities of states are of both spins, and are converged to about 5%, except beside narrow peaks and in dips. Those at the Fermi level are averaged over about 0.1 eV, so beside a steep edge they take in its tail.", "The rest of the states lies in shells that aren't named, such as most elements' outer s, or in no orbital, as between the atoms. Most metals' empty p shells aren't projected on, so their neighbours' counts and shares take in part of that weight.", "The d shell of La is wide enough to take in part of the neighbours' states, so its weight in the filled states and at the Fermi level can be too high.", "The f shell of La is empty in the free atom, so its count is mixed in from other states, and its weight in the filled states and at the Fermi level depends much on the projection.", "These states are calculated without spin–orbit coupling, which would split Pt 5d."], "structure": {"cell": {"a": 4.378, "c": 10.19}, "sites": [["La", "2g", 0, 0.5, 0.2505], ["Pd", "1a", 0, 0, 0], ["Pt", "1b", 0.5, 0.5, 0], ["Pt", "2g", 0, 0.5, 0.6315], ["Al", "1c", 0.5, 0.5, 0.5], ["Al", "1d", 0, 0, 0.5], ["Al", "2g", 0, 0.5, 0.877]], "relaxed_in": "r²SCAN", "starting_structure": "a calculated one from the Alexandria database"}, "values": {"filled_shells": {"La 5d": {"electrons_per_atom": 2.1, "centre_eV": -2.59, "lower_mark_eV": -6.3, "upper_mark_eV": -0.2}, "La 4f": {"electrons_per_atom": 0.2, "centre_eV": -2.11, "lower_mark_eV": -4.8, "upper_mark_eV": -0.2}, "Pd 4d": {"electrons_per_atom": 9.3, "centre_eV": -3.64, "lower_mark_eV": -5.1, "upper_mark_eV": -2.4}, "Pt 5d": {"electrons_per_atom": 9.0, "centre_eV": -3.78, "lower_mark_eV": -5.1, "upper_mark_eV": -2.5}, "Al 3p": {"electrons_per_atom": 2.1, "centre_eV": -3.09, "lower_mark_eV": -6.4, "upper_mark_eV": -0.3}}, "states_at_the_fermi_level_per_eV_per_atom": 0.72, "mean_states_per_eV_per_atom_in_ranges_from_the_fermi_level": {"−1.5 to 0 eV": 0.47, "−0.3 to 0 eV": 0.74, "0 to 0.3 eV": 0.64, "0 to 1.5 eV": 0.49}, "shares_at_the_fermi_level_percent": {"Al 3p": 39, "La 5d": 29, "Pt 5d": 12, "Pd 4d": 4, "La 4f": 3, "the rest": 13}, "states_at_the_fermi_level_per_eV_per_atom_of_its_element": {"La 5d": 1.03, "La 4f": 0.11, "Pd 4d": 0.28, "Pt 5d": 0.29, "Al 3p": 0.7}}, "ground_state": {"method": "r²SCAN", "program": "our DFT code", "energy_above_hull_meV_per_atom": 0, "magnetic_order": "none"}, "notes_on_the_results": {"notes": ["Within 1.5 eV of the Fermi level the density of states, per eV and atom and averaged over about 0.1 eV, is highest (0.75) at −0.20 eV. It stays above half of that from −1.13 to +0.93 eV. Within 1.5 eV of the Fermi level it is lowest (0.22) at −1.30 eV."]}, "run_times": {"this_property": ["Our DFT code, r²SCAN single point with density of states (10 atoms, 256 k-points, 1,575-point k-mesh for the density of states): 25 s on 16 vCPUs (AMD EPYC)."]}}